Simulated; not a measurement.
{"formula": "MgNi2Pt9", "space_group": "P4/mmm", "property": "magnetic moments under pressure", "method": {"name": "r²SCAN, from cells of slightly less and more volume with the shape and atoms relaxed, at 0 K", "program": "dft", "known_error": "In our tests of r²SCAN on three strongly magnetic metals, the net moment's fall with pressure was within 12% of the measured one in two of them, but three times too small in YFe₂, and in 29 crystals whose d ln m/d ln V was 1 or more, another meta-GGA found no magnetic order in half, and typically differed by a factor of two in the rest."}, "notes": ["The values leave out spin–orbit coupling.", "The remaining notes are on the crystal's structure and ground state.", "r²SCAN can give a metal moments that are too large, or that the real one lacks, and can choose the wrong order."], "caution": "Some of these results are doubtful; see the notes after them.", "values": {"log_moment_slope_with_log_volume": 1.09, "hydrostatic_bulk_modulus_GPa": 236}, "structure": {"cell": {"a": 3.871, "c": 11.658}, "sites": [["Mg", "1a", 0, 0, 0], ["Ni", "2g", 0, 0, 0.3381], ["Pt", "1c", 0.5, 0.5, 0], ["Pt", "2e", 0, 0.5, 0.5], ["Pt", "2h", 0.5, 0.5, 0.3349], ["Pt", "4i", 0, 0.5, 0.1717]], "relaxed_in": "r²SCAN", "starting_structure": "a calculated one from the Alexandria database"}, "ground_state": {"method": "r²SCAN", "program": "dft", "energy_above_hull_meV_per_atom": 13, "magnetic_order": "antiferromagnetic"}, "notes_on_the_results": {"notes": ["With 2% less and more volume (steps of 0.02 in ln V), and the shape and atoms relaxed, in the same magnetic order, the pressure changes by +4.96 and −4.46 GPa, which is a bulk modulus of 236 GPa. Each 1% of volume changes a by 0.33% and c by 0.34%.", "The integral of the spin density's size, which is 0.22 μB per atom, changes by −2.25% when squeezed and by +2.10% when stretched, so d ln m/d ln V is 1.09.", "Its elastic constants didn't settle whether the structure is mechanically stable, and these results are for it with its symmetry kept."]}, "run_times": {"this_property": ["r²SCAN relaxation in a fixed cell, 7 runs (24 atoms, 243 k-points, spin-polarised): from 28 s (2 steps) to 2.1 min (3 steps) on 16 vCPUs, summing to 6.9 min."]}}